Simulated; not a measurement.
{"title": "HCl breaking the Si–O back bond of (*O)₃Si(CH₃), on amorphous SiO₂ with 4.1 Si–CH₃ per nm², at site 3", "sort": "cleavage of a back bond", "process": "chemical etching, by neutral molecules or atoms in a vacuum, with no ions, light or solvent", "equation": "(*O)₃Si(CH₃) + HCl(g) → (*O)₂SiCl(CH₃) + *OH", "notation": "A star marks an atom that is bound to the rest of the solid, a dot a dangling bond, and (g) one molecule or atom in the gas.", "surface": "amorphous SiO₂ with 4.1 Si–CH₃ per nm². The values are those of this slab's site 3 alone, and a glass's other sites can differ widely, even with the same formula.", "molecules": ["HCl, hydrogen chloride"], "series": [{"series": "A molecule breaks one of a surface atom's bonds (the proton's relay: none; the surface: amorphous SiO₂ with 4.1 Si–CH₃ per nm²; the site: 3; the bond: to *O (a back bond); the atom's end groups: (CH₃); the atom's bonds to the solid: 3)", "what_changes": "the etchant", "here": "HCl"}, {"series": "A molecule breaks one of a surface atom's bonds (the etchant: HCl; the proton's relay: none; the atom's end groups: (CH₃); the atom's bonds to the solid: 3; the kind of bond: one to the solid)", "what_changes": "the surface and its site", "here": "amorphous SiO₂ with 4.1 Si–CH₃ per nm²; site 3; (*O)₃Si(CH₃); bond to *O (a back bond)"}], "method": {"slab": "The slab was cut from a glass that the learned potential PET-MAD-S 1.6 quenched from the melt, and that r²SCAN+rVV10 relaxed to zero stress. Its lower part is held, and the cut bonds there are capped with H or OH. That potential chose which silanols to condense, and annealed the top, and r²SCAN+rVV10 then chose among several forms. CH₃ took the place of every silanol's OH, and one Si bears two. For this record DFT relaxed all but the 34 held atoms of the slab's 113 (Si₂₉C₆H₂₄O₅₄), in a periodic cell of 12.05 by 12.04 Å at 91° (1.45 nm²) that is 25 Å high. The cell's sides and the held atoms' places were set beforehand, with our DFT code, another plane-wave PAW code.", "dft": "Plane-wave PAW DFT in VASP 6.6.1, with a cutoff of 500 eV, the Γ point alone, Gaussian smearing of 0.01 eV and a dipole correction. Each gas is one molecule in a box, at the same cutoff. The PAW datasets are VASP's C_GW_new, Cl_h, H_GW, O_GW_new and Si, whose projectors are applied in real space on slabs. Structures were converged on r²SCAN+rVV10's own forces, to 0.03 eV/Å unless a doubt says otherwise, by our optimiser, in which a learned potential only chooses the next point. Each energy is then a single point from a fresh start, with its total moment held at a whole number. Where a closed shell on a slab had orbitals that polarise easily, or a narrow gap, a start with opposed moments was tried too, and a triplet if that won, if the gap was narrow or, in r²SCAN+rVV10, if one atom had filled and empty levels close together. A molecule with a small gap was tried at other total moments. Other methods began from r²SCAN+rVV10's moments, and on a slab kept an open shell's total. The lowest state is given, and that search can miss a lower one. The values in HSE06-D3(BJ), rev-vdW-DF2 and RPBE are such single points on r²SCAN+rVV10's structures, and not those methods' own minima or saddles. RPBE has no dispersion term, so can put a state that dispersion binds, as it does a large adsorbed molecule, far too high. Short launches in RPBE start each run, seed its spins, and print the charges of r²SCAN+rVV10's orbitals, which they then hold still. Their energies and forces, of which VASP can warn, aren't used. HSE06's exact exchange is on VASP's coarser grid (PRECFOCK = Fast), which by an estimate puts about 1% of such cases off by 0.02 to 0.05 eV, or over 10% of a small value.", "search": "Paths were searched with the potential PET-MAD (PET-MAD-S 1.6, learned from r²SCAN without spin), with D3(BJ) added. From 3 choices of reacting atoms it relaxed 112 poses with the bonds half made, tried to climb from 16 of them to saddles, and drove the bonds from 10 other starts, and found 17 paths, repeats included. 2 of the lowest paths were then tried in DFT. The record gives one that runs downhill from the gas if there is one, and otherwise the lowest, preferring those without side reactions. Each saddle has a negative curvature in DFT, and was followed down on both sides. A lower path, or another reaction altogether, may exist. Any barrier between the gas and the path's start wasn't searched for in DFT. Beside those counts, a second search from 40 new starts, with another learned potential, offered DFT no further path. The lowest product was also sought by a second search, from new starts.", "clusters": "A value “on a cluster” is the slab's in HSE06-D3(BJ), plus the named method's less HSE06-D3(BJ)'s on CH9ClO3Si2, which is cut from each structure around the reacting atoms, with H on its 5 cut bonds. A gas is its own cluster. Those runs are PySCF's, all-electron and scalar-relativistic (X2C), with density fitting and no counterpoise correction. The functionals are in x2c-TZVPPall with added diffuse functions, and the VV10 and rVV10 terms are evaluated on densities that were converged without them. CCSD(T) is on restricted Hartree–Fock orbitals in x2c-TZVPPall, with a frozen core, and without the empty natural orbitals that MP2 and HSE06 hardly fill. MP2 adds those orbitals and the step to x2c-QZVPPall with diffuse functions, without extrapolating. Whatever the cluster leaves out, such as most of a molecule's binding by dispersion, stays the hybrid's. As a test of the cut, the change from r²SCAN+rVV10 to HSE06-D3(BJ) in the barrier differs by 0.02 eV between cluster and slab, or 2% of that value. In six steps of deposition, ωB97M-V's values on a cluster lay a mean 0.07 eV (6%) from its values on the whole slab in our DFT code, mostly binding more, and 0.19 eV (25%) for one adsorption.", "zero_point_terms": "They are harmonic, from the vibrations of 11 atoms at and around the reacting bonds, with all the others held. DFT's are from central differences of 0.03 Å, which soften the turning of an X–H, so that a free H₂'s or HF's reads up to about 200i cm⁻¹. "}, "known_errors": ["Where 17 saddles from the same search were set against experiments, mostly for small molecules on silicon and metals, r²SCAN+rVV10's energy from the gas was off by 0.38 eV on average (70% of their mean size), and too low in 16. Against seven measured activation energies of eliminations from silanes, halodisilanes and germanes in the gas, r²SCAN+rVV10 with zero-point terms was off by 0.18 eV on average (8%), and missed our mark on the changes between like reactions (0.28 eV off, or about 100% of their mean size). On those molecules ωB97M-V (7%) and CCSD(T) (5%) met our marks. The highest step of one atom's removal didn't predict the measured activation energies of eight whole etches of Si and SiO₂, and missed our mark. Three of those, all by halogens or their atoms, had a stage for which no path to a stable product was found, and the other five were off by 0.8 eV on average (about 80%). These checks, and any counts of repeated searches, are from calculations in our DFT code, another code. The quickest 26 of 28 steps that were searched afresh in both codes had the same sort of outcome, though in one a search found only a part of the path. Their r²SCAN+rVV10 barriers and other energies differed by a mean 0.018 eV (under 2%), and by at most 0.05 eV but for two reaction energies (0.13 and 0.28 eV), whose searches probably found different products. The other 2 weren't compared.", "In a random 44 steps with a whole barrier, a harder search from another seed moved that by a mean 0.04 eV (3%), and lowered no highest saddle by over 0.05 eV, but in two it found only a barrier 0.3 or 0.5 eV (5 or 48%) higher. Of eight with a partial or stray path, it lowered one by 1.05 eV (75% of those barriers' mean). Of 11 with no barrier, it gave a saddle in one. ", "Energies are electronic ones, extrapolated to no smearing, with no zero-point, thermal or entropy terms and no spin–orbit coupling. They hold for this slab and coverage, and the slab's size wasn't varied for this case."], "doubts": ["This is one patch of 1.5 nm² of one glass, whose sites differ from each other and from other patches'. It has strained small rings, and hollows about 5 Å deep. Its CH₃ are crowded, so taking one off can also release strain."], "reacting_bonds": {"mechanism_searched": "The reacting Si atom gains Cl, and the O atom from which it parts gains H.", "site_and_mechanism": "directly", "bonds_to_form": ["Si74–Cl114", "O63–H115"], "bonds_to_break": ["Cl114–H115", "Si74–O63"]}, "outcome": "One saddle was found on the path.", "values": [{"quantity": "barrier", "definition": "The energy of the saddle less that of the adsorbed complex. The path itself starts 0.07 eV above the latter, and no barrier between those two was calculated.", "eV": {"r²SCAN+rVV10": 1.4, "CCSD(T) on a cluster": 1.59, "HSE06-D3(BJ)": 1.44, "rev-vdW-DF2": 1.33, "RPBE": 1.44, "ωB97M-V on a cluster": 1.47}, "agreement": "The slab's 3 methods with dispersion span 0.11 eV, or 8% of r²SCAN+rVV10's value.", "zero_point_term_to_add_eV": {"r²SCAN+rVV10": 0.05}}, {"quantity": "saddle's energy from the gas", "definition": "The energy of the saddle less that of the reactants apart. It's negative where the saddle lies below the gas's level.", "eV": {"r²SCAN+rVV10": 1.03, "CCSD(T) on a cluster": 1.23, "HSE06-D3(BJ)": 1.04, "rev-vdW-DF2": 0.96, "RPBE": 1.4, "ωB97M-V on a cluster": 1.1}, "agreement": "The slab's 3 methods with dispersion agree on the sign, and span 0.08 eV, or 8% of r²SCAN+rVV10's value. RPBE, without dispersion, has the same sign as r²SCAN+rVV10.", "zero_point_term_to_add_eV": {"r²SCAN+rVV10": 0.09}}, {"quantity": "reverse barrier", "definition": "The energy of the saddle less that of the path's end.", "eV": {"r²SCAN+rVV10": 2.06, "CCSD(T) on a cluster": 2.16, "HSE06-D3(BJ)": 2.09, "rev-vdW-DF2": 2.0, "RPBE": 2.42, "ωB97M-V on a cluster": 2.07}, "agreement": "The slab's 3 methods with dispersion span 0.09 eV, or 4% of r²SCAN+rVV10's value.", "zero_point_term_to_add_eV": {"r²SCAN+rVV10": -0.02}}, {"quantity": "adsorption energy", "definition": "The energy of the adsorbed complex less that of the reactants apart. It's negative where the gas binds, before it reacts. Only places near the reacting sites were searched.", "eV": {"r²SCAN+rVV10": -0.37, "CCSD(T) on a cluster": -0.36, "HSE06-D3(BJ)": -0.4, "rev-vdW-DF2": -0.37, "RPBE": -0.04, "ωB97M-V on a cluster": -0.37}, "agreement": "The slab's 3 methods with dispersion agree on the sign, and span 0.03 eV, or 8% of r²SCAN+rVV10's value. RPBE, without dispersion, has the same sign as r²SCAN+rVV10.", "zero_point_term_to_add_eV": {"r²SCAN+rVV10": 0.04}}, {"quantity": "reaction energy", "definition": "The energy of the path's end less that of the reactants apart. It's negative where the step releases energy. The product is the minimum in which this path ends, and may not be the lowest.", "eV": {"r²SCAN+rVV10": -1.03, "CCSD(T) on a cluster": -0.92, "HSE06-D3(BJ)": -1.05, "rev-vdW-DF2": -1.04, "RPBE": -1.02, "ωB97M-V on a cluster": -0.97}, "agreement": "The slab's 3 methods with dispersion agree on the sign, and span 0.02 eV, or 2% of r²SCAN+rVV10's value. RPBE, without dispersion, has the same sign as r²SCAN+rVV10.", "zero_point_term_to_add_eV": {"r²SCAN+rVV10": 0.12}}, {"quantity": "reaction energy to the lowest product found", "definition": "The same equation's energy, to the lowest product of a separate search over sites and conformers, which a learned potential proposed and DFT relaxed. No path to that product was calculated. This case's series take this value. Its route or site: directly. In it Si74 is bonded to O77, O63, C94 and Cl114; O78 is bonded to H115 and Si71; Cl114 is bonded to Si74; H115 is bonded to O78. r²SCAN+rVV10 chose that product, and in RPBE the record's other one is lower.", "eV": {"r²SCAN+rVV10": -1.16, "HSE06-D3(BJ)": -1.23, "rev-vdW-DF2": -1.18}}], "rate_constants": {"about": "log₁₀ of rates in s⁻¹ over one saddle at one site, by harmonic transition-state theory. Each takes its method's energies, and r²SCAN+rVV10's quantum vibrations of the atoms that the zero-point terms cover, with those under 50 cm⁻¹ raised to that. The spread is that of the methods with dispersion. It isn't the whole error, since tunnelling, other paths, anharmonic motion and the other atoms' entropy are left out. None is given where a barrier is too low for the theory, or from a molecule that the method binds by under 3kT. They haven't been checked against measurements, and aren't rates of growth or etching.", "tables": [{"of": "From the gas over the saddle. It's for a free site and an ideal gas at 1 Torr, and holds while adsorbed molecules mostly desorb again. None is given where they would mostly fill the site.", "rates": [{"celsius": 25, "log10_per_second": {"r²SCAN+rVV10": -16.6, "CCSD(T) on a cluster": -20.1, "HSE06-D3(BJ)": -16.7, "rev-vdW-DF2": -15.4, "RPBE": -22.9, "ωB97M-V on a cluster": -17.8}, "spread_in_decades": 4.7}, {"celsius": 250, "log10_per_second": {"r²SCAN+rVV10": -8.5, "CCSD(T) on a cluster": -10.5, "HSE06-D3(BJ)": -8.6, "rev-vdW-DF2": -7.9, "RPBE": -12.1, "ωB97M-V on a cluster": -9.2}, "spread_in_decades": 2.6}, {"celsius": 600, "log10_per_second": {"r²SCAN+rVV10": -4.2, "CCSD(T) on a cluster": -5.3, "HSE06-D3(BJ)": -4.2, "rev-vdW-DF2": -3.7, "RPBE": -6.3, "ωB97M-V on a cluster": -4.6}, "spread_in_decades": 1.6}]}, {"of": "From the adsorbed complex over the saddle. The molecule can desorb instead, so this doesn't rank gases by how readily they react.", "rates": [{"celsius": 25, "log10_per_second": {"r²SCAN+rVV10": -13.0, "CCSD(T) on a cluster": -16.2, "HSE06-D3(BJ)": -13.6, "rev-vdW-DF2": -11.7, "RPBE": null, "ωB97M-V on a cluster": -14.1}, "spread_in_decades": 4.5}, {"celsius": 250, "log10_per_second": {"r²SCAN+rVV10": -2.5, "CCSD(T) on a cluster": -4.4, "HSE06-D3(BJ)": -2.9, "rev-vdW-DF2": -1.8, "RPBE": null, "ωB97M-V on a cluster": -3.2}, "spread_in_decades": 2.6}, {"celsius": 600, "log10_per_second": {"r²SCAN+rVV10": 3.0, "CCSD(T) on a cluster": 1.9, "HSE06-D3(BJ)": 2.8, "rev-vdW-DF2": 3.4, "RPBE": null, "ωB97M-V on a cluster": 2.6}, "spread_in_decades": 1.5}]}, {"of": "Backwards from the path's end over the saddle.", "rates": [{"celsius": 25, "log10_per_second": {"r²SCAN+rVV10": -22.6, "CCSD(T) on a cluster": -24.2, "HSE06-D3(BJ)": -23.0, "rev-vdW-DF2": -21.5, "RPBE": -28.6, "ωB97M-V on a cluster": -22.7}, "spread_in_decades": 2.7}, {"celsius": 250, "log10_per_second": {"r²SCAN+rVV10": -7.8, "CCSD(T) on a cluster": -8.7, "HSE06-D3(BJ)": -8.0, "rev-vdW-DF2": -7.2, "RPBE": -11.2, "ωB97M-V on a cluster": -7.9}, "spread_in_decades": 1.5}, {"celsius": 600, "log10_per_second": {"r²SCAN+rVV10": 0.0, "CCSD(T) on a cluster": -0.5, "HSE06-D3(BJ)": -0.1, "rev-vdW-DF2": 0.4, "RPBE": -2.0, "ωB97M-V on a cluster": 0.0}, "spread_in_decades": 0.9}]}]}, "states": {"about": "All of these are r²SCAN+rVV10's, unless a key names another method. An atom's number is its place in the cell, and a bonded neighbour is any atom within about 1.3 times the sum of the covalent radii, which at a saddle can be a mere contact. Energies count from the surface before the step, with any arriving gas far away. An imaginary wavenumber is from DFT's curvature along a direction that the optimiser's model gave, so its size is roughly a lower limit. Stiff vibrations are the harmonic ones above 1300 cm⁻¹, of the atoms around the reacting bonds alone. A slab's gap and edges are those of the whole thin slab at its k-points, surface states and underside included, so they aren't the material's own. Where a molecule has no bound empty level, its LUMO is a state of its box. The dipole is the whole cell's, and is positive where its positive end is on top. Bader's charges are from VASP's smooth valence density, in basins that critic2 found, and in tests lay up to 0.23 e from those of our DFT code (about 6% of Si's, and 10% of H's). ", "in_order": [{"state": "the surface before the step", "is": "a minimum", "lengths_Å": {"Si74–O63": 1.66}, "stiff_vibrations_per_cm": [1444, 1447, 3038, 3106, 3180], "bonded_neighbours_Å": {"O63": "Si48 1.63, Si74 1.66", "Si74": "O77 1.61, O78 1.64, O63 1.66, C94 1.84"}, "bader_charges_e": {"O63": -1.62, "Si74": 3.13}, "gap_eV": {"r²SCAN+rVV10": 6.14, "HSE06-D3(BJ)": 6.96}, "band_edges_from_the_vacuum_eV": {"r²SCAN+rVV10": {"highest_filled": -7.25, "lowest_empty": -1.11}, "HSE06-D3(BJ)": {"highest_filled": -7.94, "lowest_empty": -0.98}}, "dipole_e_Å": 0.11, "angles_deg": {"Si74–O63–Si48": 126}}, {"state": "the arriving gas", "is": "a molecule of HCl", "lengths_Å": {"Cl114–H115": 1.28}, "stiff_vibrations_per_cm": [2979], "bonded_neighbours_Å": {"Cl114": "H115 1.28", "H115": "Cl114 1.28"}, "bader_charges_e": {"Cl114": -0.3, "H115": 0.3}, "homo_lumo_gap_eV": {"r²SCAN+rVV10": 7.79, "HSE06-D3(BJ)": 8.3}}, {"state": "the adsorbed complex", "is": "a minimum off the path, the lowest that was found with the gas whole, which may lie at another site", "energy_eV": -0.37, "lengths_Å": {"Cl114–H115": 1.3, "H115–O77": 1.97, "H115–Si69": 3.02}, "stiff_vibrations_per_cm": [1445, 1445, 2730, 3036, 3106, 3177], "bonded_neighbours_Å": {"Si69": "O76 1.62, O77 1.62, O58 1.66, C102 1.83", "O77": "Si69 1.62, Si74 1.62", "Cl114": "H115 1.30", "H115": "Cl114 1.30"}, "bader_charges_e": {"Si69": 3.11, "O77": -1.62, "Cl114": -0.39, "H115": 0.37, "sum over the atoms from the gas": -0.02}, "gap_eV": {"r²SCAN+rVV10": 6.14, "HSE06-D3(BJ)": 6.99}, "dipole_e_Å": 0.02}, {"state": "the path's start", "is": "a minimum", "energy_eV": -0.3, "lengths_Å": {"Si74–Cl114": 3.98, "O63–H115": 1.8, "Cl114–H115": 1.3, "Si74–O63": 1.68}}, {"state": "the saddle", "is": "a saddle", "energy_eV": 1.03, "lengths_Å": {"Si74–Cl114": 2.42, "O63–H115": 1.01, "Cl114–H115": 1.91, "Si74–O63": 1.97}, "angles_deg": {"H115–Cl114–Si74": 64, "O63–Si74–Cl114": 72, "Cl114–H115–O63": 126, "Si74–O63–H115": 98}, "stiff_vibrations_per_cm": [1438, 1449, 2994, 3032, 3114, 3159], "bonded_neighbours_Å": {"O63": "H115 1.01, Si48 1.67, Si74 1.97", "Si74": "O77 1.61, O78 1.68, O63 1.97, C94 1.86, Cl114 2.42", "Cl114": "Si74 2.42", "H115": "O63 1.01"}, "bader_charges_e": {"O63": -1.55, "Si74": 3.01, "Cl114": -0.72, "H115": 0.68, "sum over the atoms from the gas": -0.04}, "gap_eV": {"r²SCAN+rVV10": 5.45, "HSE06-D3(BJ)": 6.31}, "dipole_e_Å": -0.19}, {"state": "the path's end", "is": "a minimum", "energy_eV": -1.03, "lengths_Å": {"Si74–Cl114": 2.05, "O63–H115": 0.97, "Cl114–H115": 4.51, "Si74–O63": 4.54}, "stiff_vibrations_per_cm": [1443, 1449, 3033, 3114, 3127, 3734], "bonded_neighbours_Å": {"O63": "H115 0.97, Si48 1.61", "Si74": "O78 1.61, O77 1.63, C94 1.84, Cl114 2.05", "Cl114": "Si74 2.05", "H115": "O63 0.97"}, "bader_charges_e": {"O63": -1.49, "Si74": 3.06, "Cl114": -0.77, "H115": 0.69, "sum over the atoms from the gas": -0.08}, "gap_eV": {"r²SCAN+rVV10": 6.07, "HSE06-D3(BJ)": 6.91}, "dipole_e_Å": -0.01}]}, "structures": {"about": "Positions in Å of the reacting groups and the atoms that hold them, with the vacuum along +z. The minima and saddles are r²SCAN+rVV10's. The slab is periodic in its plane, so two bonded atoms may be printed a cell apart.", "the path's start": "Si48 7.58 2.39 12.01; O63 7.04 2.70 13.53; Si74 7.37 1.79 14.91; O77 6.23 0.66 14.94; O78 8.78 0.97 14.84; C94 7.17 2.78 16.45; Cl114 4.44 4.32 13.97; H115 5.56 3.70 13.75", "the saddle": "Si48 7.63 2.38 11.93; O63 6.99 2.64 13.45; Si74 7.28 1.81 15.22; O77 6.18 0.65 15.10; O78 8.64 1.01 14.66; C94 7.76 2.21 16.97; Cl114 5.55 3.50 15.47; H115 6.25 3.26 13.71", "the path's end": "Si48 7.50 2.58 11.94; O63 6.69 3.33 13.12; Si74 8.11 0.44 16.31; O77 7.04 0.22 15.11; O78 9.61 0.35 15.71; C94 7.97 -0.71 17.75; Cl114 7.73 2.32 17.06; H115 6.79 4.29 13.12"}, "run_times": ["search for the lowest product with the learned potential PET-MAD and D3(BJ) (115 atoms): 668 s on 16 vCPUs (AMD EPYC).", "search for the step's paths with the learned potential PET-MAD and D3(BJ) (115 atoms): 1,710 s on 16 vCPUs (AMD EPYC).", "starts for a second search with the learned potential PET-MAD and D3(BJ) (115 atoms): 512 s on 8 vCPUs (AMD EPYC).", "searches for saddles and their ends with a learned potential, and not DFT (115 atoms): 41 s on one shared H100.", "first guesses at the step's saddles with the learned potential PET-MAD and D3(BJ) (115 atoms): 437 s on 16 vCPUs (AMD EPYC).", "relaxations with a learned potential, and not DFT (115 atoms): 39 s on one shared H100.", "checks of the proposed structures with the learned potential PET-MAD and D3(BJ) (115 atoms): 39 s on 8 vCPUs (AMD EPYC).", "single points of a molecule or a capped cluster in HSE06-D3(BJ), ωB97M-V, r²SCAN+rVV10, in a triple-zeta basis, in PySCF, 5 runs (2 to 16 atoms): 6 to 102 s each on 8 vCPUs (AMD EPYC).", "CCSD(T) of a molecule or a capped cluster in a triple-zeta basis, with MP2 in a quadruple-zeta one, in PySCF, 2 runs (2 to 14 atoms): 8 to 130 s each on 8 vCPUs (AMD EPYC).", "CCSD(T) of a molecule or a capped cluster in a triple-zeta basis, with MP2 in a quadruple-zeta one, in PySCF, 3 runs (16 atoms): 181 to 320 s each on 16 vCPUs (AMD EPYC)."]}